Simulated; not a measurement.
{"formula": "MgTi4O8", "space_group": "P1", "property": "Bader charges", "method": {"name": "r²SCAN+U (U = 1.4 eV on Ti), with Bader's analysis of the density", "program": "our DFT code", "known_error": "In our tests on over 100 crystals, our DFT code's and VASP's mean charges of an element differed by 0.01 e in the median, and by about 0.3 e at most, in perchlorates, where our DFT code's match a calculation with all the electrons."}, "notes": ["Sites are numbered by element in the order of the structure's list, and are given only where an element's atoms differ by 0.05 e or more.", "A Bader charge is not an oxidation state: in a salt it's usually smaller, and in an alloy it also counts how the atoms share the space.", "Our own script averages the atoms' charges, and gives any maximum of the density on a bond between two like atoms of a non-metal or metalloid to those atoms.", "The remaining notes are on the crystal's structure and ground state.", "r²SCAN+U can choose the wrong magnetic order, or give one to a crystal that really has none.", "A U can give moments to a compound with one d electron that really has none, as it does the metal SrVO₃, and VO₂, whose ions really pair.", "With a U, an order of the d orbitals can distort a crystal far more than it really does."], "caution": "The crystal's structure or ground state is in some doubt; see the notes after the results.", "values": {"mean_charges_e": {"Mg": 1.74, "Ti": 2.21, "O": -1.32}, "charges_of_unlike_sites_e": {"Ti1": 2.33, "Ti2": 2.08, "Ti3": 2.32, "Ti4": 2.33, "Ti5": 2.35, "Ti6": 2.12, "Ti7": 2.08, "Ti8": 2.09, "O1": -1.39, "O2": -1.4, "O3": -1.32, "O4": -1.32, "O5": -1.23, "O6": -1.24, "O7": -1.25, "O8": -1.24, "O9": -1.24, "O10": -1.23, "O11": -1.25, "O12": -1.27, "O13": -1.4, "O14": -1.4, "O15": -1.51, "O16": -1.46}, "mean_basin_volumes_Å3": {"Mg": 4.9, "Ti": 7.7, "O": 14.8}}, "structure": {"cell": {"a": 6.582, "b": 7.713, "c": 7.759, "alpha": 60.29, "beta": 67.76, "gamma": 72.56}, "sites": [["Mg", "1a", 0, 0, 0], ["Mg", "1a", 0.0014, 0.5041, 0.0028], ["Ti", "1a", 0.0609, 0.3903, 0.6934], ["Ti", "1a", 0.0616, 0.8926, 0.6878], ["Ti", "1a", 0.2577, 0.2881, 0.2953], ["Ti", "1a", 0.2649, 0.7902, 0.2905], ["Ti", "1a", 0.4539, 0.0349, 0.7014], ["Ti", "1a", 0.4573, 0.5322, 0.7046], ["Ti", "1a", 0.839, 0.1258, 0.3359], ["Ti", "1a", 0.8403, 0.6284, 0.3346], ["O", "1a", 0.1029, 0.1394, 0.685], ["O", "1a", 0.1162, 0.6227, 0.689], ["O", "1a", 0.1757, 0.5254, 0.3674], ["O", "1a", 0.1792, 0.0256, 0.3592], ["O", "1a", 0.3259, 0.4077, 0.0231], ["O", "1a", 0.3273, 0.9108, 0.0148], ["O", "1a", 0.3761, 0.8153, 0.7021], ["O", "1a", 0.3773, 0.2959, 0.7036], ["O", "1a", 0.5105, 0.1807, 0.3846], ["O", "1a", 0.5139, 0.6806, 0.3752], ["O", "1a", 0.7572, 0.9847, 0.6502], ["O", "1a", 0.7689, 0.4906, 0.6488], ["O", "1a", 0.9155, 0.3684, 0.308], ["O", "1a", 0.9158, 0.8732, 0.304], ["O", "1a", 0.9298, 0.7692, 0.0027], ["O", "1a", 0.9376, 0.273, 0.9924]], "relaxed_in": "r²SCAN+U (U = 1.4 eV on Ti)", "starting_structure": "a calculated one from the Materials Project"}, "ground_state": {"method": "r²SCAN+U", "program": "our DFT code", "energy_above_hull_meV_per_atom": 107, "magnetic_order": "ferrimagnetic", "kind_of_order_is_decided_in_this_method": false}, "notes_on_the_results": {"notes": ["The remaining notes are on the crystal's structure and ground state.", "The crystal's relaxation began in space group Cm with 13 atoms in the primitive cell, and didn't keep that symmetry.", "Another structure of this formula, one from the Materials Project in space group P1 too but with its atoms arranged differently, lies 29 meV per atom below the crystal.", "Its opposed Ti moments are equal, as in an antiferromagnet, and it counts as ferrimagnetic only because no symmetry relates their sites.", "Against the structure on which the magnetic orders were first compared, the lowest one's relaxation shifts atoms by up to 0.08 Å."]}, "run_times": {"this_property": ["Our DFT code, r²SCAN+U single point with Bader charges (26 atoms, 150 k-points, spin-polarised): 2.5 min on 16 vCPUs (AMD EPYC)."]}}